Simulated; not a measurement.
{"formula": "Ca4GaP", "space_group": "P4/mmm", "property": "optical response and colour of a metal", "method": {"name": "r²SCAN", "program": "dft", "known_error": "In our tests on 21 metals, its reflectance near 633 nm missed the measured one by 4 percentage points in the median, but by 19 to 28 in copper, TiN and AuAl₂, and in an earlier test by 38 in VN."}, "notes": ["The spectrum is that of independent particles, without local fields or spin–orbit coupling. The free electrons' damping isn't calculated, but taken as 0.1 eV. The transitions between bands are smeared by 0.1 eV, and their lifetimes, which would smooth peaks and dips, are left out.", "A reflectance is a flat surface's at normal incidence, and the colour is that of its mirror reflection in daylight. They and ε are means over polarisations. The film is free-standing and has that mean ε, and the sunlight is AM1.5G. The sphere is far smaller than the wavelength, and a value for a range is a mean over photon energy. The dip is the lowest clear local minimum from 390 to 750 nm, and its place is only rough.", "The lowest plasmon is taken as the first energy at which ε₁ rises through zero with an ε₂ under 2, or under 5 if that zero is sharp. The strongest peak of energy loss can lie far higher. Over 8 eV ε₁ often grazes zero, so the plasmon can be many eV wide, and another zero could have counted. Its energy hasn't been tested against measurement."], "structure": {"cell": {"a": 5.042, "c": 7.028}, "sites": [["Ca", "4i", 0, 0.5, 0.2485], ["Ga", "1a", 0, 0, 0], ["P", "1d", 0.5, 0.5, 0.5]], "relaxed_in": "r²SCAN", "starting_structure": "a calculated one from the Alexandria database"}, "values": {"unscreened_plasma_energy_of_free_electrons_eV": 1.18, "polarisation_of_plasmon_and_onset": "none, as they are those of the mean ε", "lowest_plasmon_eV": 11.55, "interband_onset_eV": null, "reflectance_percent": {"450 nm": 31, "550 nm": 29, "633 nm": 29, "650 nm": 31}, "permittivity_at_633_nm": {"ε1": 4.1, "ε2": 6.4}, "dip_in_reflectance": {"wavelength_nm": 540, "reflectance_percent": 29}, "interband_ε2": {"0.5 eV": 7.8, "0.75 eV": 6.6, "1 eV": 7.2, "1.25 eV": 10, "1.5 eV": 10, "2 eV": 6.2, "3 eV": 7.0, "5 eV": 5.1}, "colour_CIELAB": {"L*": 61, "a*": 2, "b*": -2, "C*": 3}, "sunlight_absorbed_by_an_opaque_piece_percent": 67, "daylight_through_a_10_nm_film_percent": 53, "width_of_hyperbolic_range_eV": 0.0, "absorption_of_a_small_sphere_in_water_um2_per_um3": {"400 to 700 nm": 15, "700 to 1350 nm": 6.1}, "mean_interband_ε2_from_800_to_2500_nm": 8.3}, "ground_state": {"method": "r²SCAN", "program": "dft", "energy_above_hull_meV_per_atom": 40, "magnetic_order": "none"}, "notes_on_the_results": {"notes": ["The free electrons' plasma energy is 1.18 eV (1.1 across c and 1.2 along c). The mean ε₁ first rises through zero at 0.25 eV, but with an ε₂ of 15 that is too damped to count as a plasmon. The lowest zero that is sharp, or has little loss, is the plasmon at 11.55 eV. By axis, the lowest plasmons are: none under 8 eV (a zero at 0.25 eV is too damped) across c and 5.40 eV (a zero at 0.26 eV is too damped) along c.", "Up to 8 eV, the mean ε₂ of the transitions between bands has local peaks of 11 at 1.6 eV, 10 at 3.4 eV and 5.1 at 6.2 eV. It is already over 1 at 0.3 eV, the lowest energy that is looked at, so no onset is given. A clear window, in which it stays under 1 just above the plasmon, is looked for only where the plasmon lies under 5 eV.", "At 633 nm, by axis, ε is 2.9 + 7.9i across c and 6.5 + 3.3i along c. Depending on the polarisation, it reflects 33% across c and 22% along c, a contrast of 11 points.", "The absorption of a small sphere of it in water has no strong, clear peak between 0.5 and 5 eV, but rises to 91 μm² per μm³ by 5 eV. The sphere's plasmon needs ε₁ near −3.5 and a small ε₂.", "From 3.50 eV to 4.51 eV, ε₁ is negative for one polarisation and positive for another, and that is the widest of several such stretches. But to count as hyperbolic it has to be larger in size than ε₂ in both, and no such range is 0.05 eV wide. Within that stretch it comes nearest at 3.68 eV, where ε is 3.7 + 7.3i across c and −2.9 + 9.5i along c."]}, "run_times": {"this_property": ["r²SCAN single point with independent-particle optics (6 atoms, 360 k-points, 180-point k-mesh for the optics, 99 bands, k·p interpolation between the k-points): 65 s on 4 vCPUs (Intel Xeon)."]}}